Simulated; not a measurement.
{"series": "dissociative adsorption, as the crystal changes (reaction: In(CH₃)₃(g) → In(CH₃)₂* + CH₃*; face: (111)B-2×2; cover of the other sites: none; at two atoms of one trimer (bare As and bare As))", "what_changes": "the crystal", "about": "These values are gathered from the members' own records, and the series may have further members that aren't given here. A pair of members is compared in the methods that have both. The methods disagree on it if two put it in opposite orders, each by more than any stated margin, and it's otherwise too close to tell if one is within that margin. Signs are counted likewise. A percentage is null where the mean size is within the margin. Agreement between methods doesn't show that they're right.", "quantities": [{"quantity": "the barrier from the lowest earlier minimum on the surface to the saddle, in eV", "methods_and_checks": ["Plane-wave PAW DFT on slabs in the DFT code, with no zero-point terms. A learned potential proposed the structures, r²SCAN+rVV10 converged them, and any other method is a single point on those. This sort of step missed our check against measurements. Against 3 measured activation energies of hydrides' and HCl's sticking on Si(001) and Ge(001), with zero-point terms added and the lowest of our mechanisms for each, r²SCAN+rVV10 was off by 0.33 eV on average (98% of their mean size), and too low in each. On the same structures the error was 0.26 eV (77%) in HSE06-D3(BJ), 0.21 eV (62%) in rev-vdW-DF2, 0.19 eV (57%) in RPBE. An apparent activation energy of sticking is only a rough measure of the saddle's energy from the gas. RPBE has no dispersion term, so can put a state that dispersion binds, as it does a large adsorbed molecule, far too high. The methods' agreement is therefore also counted without it."], "members": [{"member": "GaAs", "note": "Its own record lists a doubt. ", "r²SCAN+rVV10": 1.2, "HSE06-D3(BJ)": 1.26, "rev-vdW-DF2": 1.17, "RPBE": 1.43}, {"member": "InAs", "note": "Its own record lists a doubt. In its lowest product a fragment is also bonded to a further atom of the surface, and other members may have missed such a form. ", "r²SCAN+rVV10": 1.14, "HSE06-D3(BJ)": 1.31, "rev-vdW-DF2": 1.04, "RPBE": 0.84, "ωB97M-V": 1.42}], "agreement": {"margin": 0.03, "all methods but RPBE": {"on_each_member's_sign": {"agree": 2, "disagree": 0}, "on_each_pair's_order": {"agree": 0, "disagree": 1}}, "all methods": {"on_each_member's_sign": {"agree": 2, "disagree": 0}, "on_each_pair's_order": {"agree": 0, "disagree": 1}}, "HSE06-D3(BJ) against r²SCAN+rVV10": {"on_each_member's_sign": {"agree": 2, "disagree": 0}, "on_each_pair's_order": {"agree": 0, "disagree": 1}, "mean_difference": 0.115, "mean_absolute_difference_as_percent_of_the_mean_size": 9.8, "mean_absolute_difference_in_changes_between_members_as_percent_of_their_mean_size": 183.3}, "rev-vdW-DF2 against r²SCAN+rVV10": {"on_each_member's_sign": {"agree": 2, "disagree": 0}, "on_each_pair's_order": {"agree": 1, "disagree": 0}, "mean_difference": -0.065, "mean_absolute_difference_as_percent_of_the_mean_size": 5.6, "mean_absolute_difference_in_changes_between_members_as_percent_of_their_mean_size": 116.7}, "RPBE against r²SCAN+rVV10": {"on_each_member's_sign": {"agree": 2, "disagree": 0}, "on_each_pair's_order": {"agree": 1, "disagree": 0}, "mean_difference": -0.035, "mean_absolute_difference_as_percent_of_the_mean_size": 22.6, "mean_absolute_difference_in_changes_between_members_as_percent_of_their_mean_size": 883.3}}}, {"quantity": "the largest rise on the whole way from the reactants to the products, any desorption included, in eV", "methods_and_checks": ["Plane-wave PAW DFT on slabs in the DFT code, with no zero-point terms. A learned potential proposed the structures, r²SCAN+rVV10 converged them, and any other method is a single point on those. This sort of step missed our check against measurements. Against 3 measured activation energies of hydrides' and HCl's sticking on Si(001) and Ge(001), with zero-point terms added and the lowest of our mechanisms for each, r²SCAN+rVV10 was off by 0.33 eV on average (98% of their mean size), and too low in each. On the same structures the error was 0.26 eV (77%) in HSE06-D3(BJ), 0.21 eV (62%) in rev-vdW-DF2, 0.19 eV (57%) in RPBE. An apparent activation energy of sticking is only a rough measure of the saddle's energy from the gas. RPBE has no dispersion term, so can put a state that dispersion binds, as it does a large adsorbed molecule, far too high. The methods' agreement is therefore also counted without it."], "members": [{"member": "GaAs", "note": "Its own record lists a doubt. ", "r²SCAN+rVV10": 1.2, "HSE06-D3(BJ)": 1.26, "rev-vdW-DF2": 1.17, "RPBE": 1.7}, {"member": "InAs", "note": "Its own record lists a doubt. In its lowest product a fragment is also bonded to a further atom of the surface, and other members may have missed such a form. ", "r²SCAN+rVV10": 1.14, "HSE06-D3(BJ)": 1.31, "rev-vdW-DF2": 1.04, "RPBE": 1.13, "ωB97M-V": 1.42}], "agreement": {"margin": 0.03, "all methods but RPBE": {"on_each_member's_sign": {"agree": 2, "disagree": 0}, "on_each_pair's_order": {"agree": 0, "disagree": 1}}, "all methods": {"on_each_member's_sign": {"agree": 2, "disagree": 0}, "on_each_pair's_order": {"agree": 0, "disagree": 1}}, "HSE06-D3(BJ) against r²SCAN+rVV10": {"on_each_member's_sign": {"agree": 2, "disagree": 0}, "on_each_pair's_order": {"agree": 0, "disagree": 1}, "mean_difference": 0.115, "mean_absolute_difference_as_percent_of_the_mean_size": 9.8, "mean_absolute_difference_in_changes_between_members_as_percent_of_their_mean_size": 183.3}, "rev-vdW-DF2 against r²SCAN+rVV10": {"on_each_member's_sign": {"agree": 2, "disagree": 0}, "on_each_pair's_order": {"agree": 1, "disagree": 0}, "mean_difference": -0.065, "mean_absolute_difference_as_percent_of_the_mean_size": 5.6, "mean_absolute_difference_in_changes_between_members_as_percent_of_their_mean_size": 116.7}, "RPBE against r²SCAN+rVV10": {"on_each_member's_sign": {"agree": 2, "disagree": 0}, "on_each_pair's_order": {"agree": 1, "disagree": 0}, "mean_difference": 0.245, "mean_absolute_difference_as_percent_of_the_mean_size": 21.8, "mean_absolute_difference_in_changes_between_members_as_percent_of_their_mean_size": 850.0}}}, {"quantity": "the saddle's energy from the gas, in eV", "methods_and_checks": ["Plane-wave PAW DFT on slabs in the DFT code, with no zero-point terms. A learned potential proposed the structures, r²SCAN+rVV10 converged them, and any other method is a single point on those. This sort of step missed our check against measurements. Against 3 measured activation energies of hydrides' and HCl's sticking on Si(001) and Ge(001), with zero-point terms added and the lowest of our mechanisms for each, r²SCAN+rVV10 was off by 0.33 eV on average (98% of their mean size), and too low in each. On the same structures the error was 0.26 eV (77%) in HSE06-D3(BJ), 0.21 eV (62%) in rev-vdW-DF2, 0.19 eV (57%) in RPBE. An apparent activation energy of sticking is only a rough measure of the saddle's energy from the gas. RPBE has no dispersion term, so can put a state that dispersion binds, as it does a large adsorbed molecule, far too high. The methods' agreement is therefore also counted without it."], "members": [{"member": "GaAs", "note": "Its own record lists a doubt. ", "r²SCAN+rVV10": 0.61, "HSE06-D3(BJ)": 0.5, "rev-vdW-DF2": 0.67, "RPBE": 1.7}, {"member": "InAs", "note": "Its own record lists a doubt. In its lowest product a fragment is also bonded to a further atom of the surface, and other members may have missed such a form. ", "r²SCAN+rVV10": 0.46, "HSE06-D3(BJ)": 0.44, "rev-vdW-DF2": 0.48, "RPBE": 1.13, "ωB97M-V": 0.7}], "agreement": {"margin": 0.03, "all methods but RPBE": {"on_each_member's_sign": {"agree": 2, "disagree": 0}, "on_each_pair's_order": {"agree": 1, "disagree": 0}}, "all methods": {"on_each_member's_sign": {"agree": 2, "disagree": 0}, "on_each_pair's_order": {"agree": 1, "disagree": 0}}, "HSE06-D3(BJ) against r²SCAN+rVV10": {"on_each_member's_sign": {"agree": 2, "disagree": 0}, "on_each_pair's_order": {"agree": 1, "disagree": 0}, "mean_difference": -0.065, "mean_absolute_difference_as_percent_of_the_mean_size": 12.1, "mean_absolute_difference_in_changes_between_members_as_percent_of_their_mean_size": 60.0}, "rev-vdW-DF2 against r²SCAN+rVV10": {"on_each_member's_sign": {"agree": 2, "disagree": 0}, "on_each_pair's_order": {"agree": 1, "disagree": 0}, "mean_difference": 0.04, "mean_absolute_difference_as_percent_of_the_mean_size": 7.5, "mean_absolute_difference_in_changes_between_members_as_percent_of_their_mean_size": 26.7}, "RPBE against r²SCAN+rVV10": {"on_each_member's_sign": {"agree": 2, "disagree": 0}, "on_each_pair's_order": {"agree": 1, "disagree": 0}, "mean_difference": 0.88, "mean_absolute_difference_as_percent_of_the_mean_size": 164.5, "mean_absolute_difference_in_changes_between_members_as_percent_of_their_mean_size": 280.0}}}, {"quantity": "the adsorption energy, in eV", "methods_and_checks": ["Plane-wave PAW DFT on slabs in the DFT code, with no zero-point terms. A learned potential proposed the structures, r²SCAN+rVV10 converged them, and any other method is a single point on those. This sort of step missed our check against measurements. Against 3 measured activation energies of hydrides' and HCl's sticking on Si(001) and Ge(001), with zero-point terms added and the lowest of our mechanisms for each, r²SCAN+rVV10 was off by 0.33 eV on average (98% of their mean size), and too low in each. On the same structures the error was 0.26 eV (77%) in HSE06-D3(BJ), 0.21 eV (62%) in rev-vdW-DF2, 0.19 eV (57%) in RPBE. An apparent activation energy of sticking is only a rough measure of the saddle's energy from the gas. RPBE has no dispersion term, so can put a state that dispersion binds, as it does a large adsorbed molecule, far too high. The methods' agreement is therefore also counted without it."], "members": [{"member": "GaAs", "note": "Its own record lists a doubt. ", "r²SCAN+rVV10": -0.59, "HSE06-D3(BJ)": -0.77, "rev-vdW-DF2": -0.5, "RPBE": 0.27}, {"member": "InAs", "note": "Its own record lists a doubt. In its lowest product a fragment is also bonded to a further atom of the surface, and other members may have missed such a form. ", "r²SCAN+rVV10": -0.68, "HSE06-D3(BJ)": -0.87, "rev-vdW-DF2": -0.56, "RPBE": 0.29, "ωB97M-V": -0.72}], "agreement": {"margin": 0.03, "all methods but RPBE": {"on_each_member's_sign": {"agree": 2, "disagree": 0}, "on_each_pair's_order": {"agree": 1, "disagree": 0}}, "all methods": {"on_each_member's_sign": {"agree": 0, "disagree": 2}, "on_each_pair's_order": {"agree": 0, "disagree": 0, "too_close_to_tell": 1}}, "HSE06-D3(BJ) against r²SCAN+rVV10": {"on_each_member's_sign": {"agree": 2, "disagree": 0}, "on_each_pair's_order": {"agree": 1, "disagree": 0}, "mean_difference": -0.185, "mean_absolute_difference_as_percent_of_the_mean_size": 29.1, "mean_absolute_difference_in_changes_between_members_as_percent_of_their_mean_size": 11.1}, "rev-vdW-DF2 against r²SCAN+rVV10": {"on_each_member's_sign": {"agree": 2, "disagree": 0}, "on_each_pair's_order": {"agree": 1, "disagree": 0}, "mean_difference": 0.105, "mean_absolute_difference_as_percent_of_the_mean_size": 16.5, "mean_absolute_difference_in_changes_between_members_as_percent_of_their_mean_size": 33.3}, "RPBE against r²SCAN+rVV10": {"on_each_member's_sign": {"agree": 0, "disagree": 2}, "on_each_pair's_order": {"agree": 0, "disagree": 0, "too_close_to_tell": 1}, "mean_difference": 0.915, "mean_absolute_difference_as_percent_of_the_mean_size": 144.1, "mean_absolute_difference_in_changes_between_members_as_percent_of_their_mean_size": 122.2}}}, {"quantity": "the reaction energy, in eV", "methods_and_checks": ["Plane-wave PAW DFT on slabs in the DFT code, with no zero-point terms. A learned potential proposed the structures, r²SCAN+rVV10 converged them, and any other method is a single point on those. This sort of step missed our check against measurements. Against 3 measured activation energies of hydrides' and HCl's sticking on Si(001) and Ge(001), with zero-point terms added and the lowest of our mechanisms for each, r²SCAN+rVV10 was off by 0.33 eV on average (98% of their mean size), and too low in each. On the same structures the error was 0.26 eV (77%) in HSE06-D3(BJ), 0.21 eV (62%) in rev-vdW-DF2, 0.19 eV (57%) in RPBE. An apparent activation energy of sticking is only a rough measure of the saddle's energy from the gas. RPBE has no dispersion term, so can put a state that dispersion binds, as it does a large adsorbed molecule, far too high. The methods' agreement is therefore also counted without it."], "members": [{"member": "GaAs", "note": "Its own record lists a doubt. ", "r²SCAN+rVV10": -1.2, "HSE06-D3(BJ)": -1.48, "rev-vdW-DF2": -0.98, "RPBE": -0.02}, {"member": "InAs", "note": "Its own record lists a doubt. In its lowest product a fragment is also bonded to a further atom of the surface, and other members may have missed such a form. ", "r²SCAN+rVV10": -1.44, "HSE06-D3(BJ)": -1.74, "rev-vdW-DF2": -1.15, "RPBE": -0.08, "ωB97M-V": -1.5}], "agreement": {"margin": 0.03, "all methods but RPBE": {"on_each_member's_sign": {"agree": 2, "disagree": 0}, "on_each_pair's_order": {"agree": 1, "disagree": 0}}, "all methods": {"on_each_member's_sign": {"agree": 1, "disagree": 0, "too_close_to_tell": 1}, "on_each_pair's_order": {"agree": 1, "disagree": 0}}, "HSE06-D3(BJ) against r²SCAN+rVV10": {"on_each_member's_sign": {"agree": 2, "disagree": 0}, "on_each_pair's_order": {"agree": 1, "disagree": 0}, "mean_difference": -0.29, "mean_absolute_difference_as_percent_of_the_mean_size": 22.0, "mean_absolute_difference_in_changes_between_members_as_percent_of_their_mean_size": 8.3}, "rev-vdW-DF2 against r²SCAN+rVV10": {"on_each_member's_sign": {"agree": 2, "disagree": 0}, "on_each_pair's_order": {"agree": 1, "disagree": 0}, "mean_difference": 0.255, "mean_absolute_difference_as_percent_of_the_mean_size": 19.3, "mean_absolute_difference_in_changes_between_members_as_percent_of_their_mean_size": 29.2}, "RPBE against r²SCAN+rVV10": {"on_each_member's_sign": {"agree": 1, "disagree": 0, "too_close_to_tell": 1}, "on_each_pair's_order": {"agree": 1, "disagree": 0}, "mean_difference": 1.27, "mean_absolute_difference_as_percent_of_the_mean_size": 96.2, "mean_absolute_difference_in_changes_between_members_as_percent_of_their_mean_size": 75.0}}}]}